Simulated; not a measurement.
{"formula": "Rb3La2YSe6", "space_group": "C2/m", "property": "spin–orbit splittings at the band edges", "method": {"name": "r²SCAN with spin–orbit coupling", "program": "dft", "known_error": "In our tests on 11 semiconductors with no atom heavier than tellurium, r²SCAN's split-off energies were typically 5% under the measured ones (in Carrier and Wei, arXiv:cond-mat/0403409), while its gaps are usually too narrow, and its spin splittings have had only one test against measurement (Sakano et al., arXiv:1205.3005)."}, "notes": ["The bands, and so the gap, were made self-consistent with spin–orbit coupling, with no atom moved.", "The crystal has an inversion, which with time reversal keeps every level twofold, so no band's spins are split.", "Coordinates of k are in the reciprocal axes of the conventional cell.", "The remaining notes are on the crystal's structure and ground state.", "The gap in r²SCAN+rVV10 is typically 20 to 30% too narrow, by our tests."], "caution": "Some of these results are doubtful; see the notes after them.", "values": {"r²SCAN_gap_without_the_coupling_eV": 2.53, "r²SCAN_gap_with_the_coupling_eV": 2.4, "valence_top_at": "Γ", "conduction_bottom_at": "zone-boundary point k = (0, 1, 0)", "valence_spin_splitting_meV": 0, "valence_spin_splitting_coefficient_α_eV_Å": 0, "conduction_spin_splitting_meV": 0, "conduction_spin_splitting_coefficient_α_eV_Å": 0}, "structure": {"cell": {"a": 7.553, "b": 13.082, "c": 8.282, "beta": 107.72}, "sites": [["Rb", "2a", 0, 0, 0], ["Rb", "4g", 0, 0.3311, 0], ["La", "4h", 0, 0.1665, 0.5], ["Y", "2d", 0, 0.5, 0.5], ["Se", "4i", 0.246, 0, 0.7028], ["Se", "8j", 0.2283, 0.3391, 0.7021]], "relaxed_in": "r²SCAN+rVV10", "starting_structure": "a calculated one from the Alexandria database"}, "ground_state": {"method": "r²SCAN+rVV10", "program": "dft", "energy_above_hull_meV_per_atom": 6, "magnetic_order": "none"}, "notes_on_the_results": {"notes": ["Without the coupling, the valence edge at Γ has three levels within 229 meV. With it, the second pair of levels there lies 135 meV lower than the first, and the third 499 meV lower. The closest fit to one threefold level has a split-off energy of 382 meV. That doesn't count as a value, since without the coupling another level lies only 291 meV beyond them, and may be among those pairs.", "Without the coupling, the conduction edge isn't a threefold level that lies clear of the other bands, so it gets no split-off energy."]}, "run_times": {"this_property": ["r²SCAN single point, 2 runs (12 atoms): 10 s (3×3×3 k-mesh) and 23 s (100 k-points) on 4 vCPUs (Intel Xeon).", "r²SCAN single point with band energies (12 atoms, 3×3×3 k-mesh, bands at 77 k-points): 22 s on 16 vCPUs (Intel Xeon).", "r²SCAN single point with band energies, 2 runs (12 atoms, 3×3×3 k-mesh): 29 s (bands at 36 k-points) and 34 s (bands at 34 k-points) on 4 vCPUs (Intel Xeon).", "r²SCAN+SOC single point with band energies (12 atoms, 3×3×3 k-mesh, with a search for the band edges over many further k-points): 28 s on 16 vCPUs (Intel Xeon).", "Together these used 20 vCPU-minutes."]}}